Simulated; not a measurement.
{"formula": "Ba4PtI3", "space_group": "P2/c", "property": "Bader charges", "method": {"name": "r²SCAN+rVV10, with Bader's analysis of the density", "program": "our DFT code", "known_error": "In our tests on over 100 crystals, our DFT code's and VASP's mean charges of an element differed by 0.01 e in the median, and by about 0.3 e at most, in perchlorates, where our DFT code's match a calculation with all the electrons."}, "notes": ["Sites are numbered by element in the order of the structure's list, and are given only where an element's atoms differ by 0.05 e or more.", "A Bader charge is not an oxidation state: in a salt it's usually smaller, and in an alloy it also counts how the atoms share the space.", "Our own script averages the atoms' charges, and gives any maximum of the density on a bond between two like atoms of a non-metal or metalloid to those atoms.", "Electrons between the atoms, as in an electride, count as an atom's unless the density has a maximum there.", "The values leave out spin–orbit coupling.", "The remaining notes are on the crystal's structure and ground state.", "Without a U, r²SCAN+rVV10 can turn an insulating oxide or halide with moments into a metal.", "r²SCAN+rVV10 can give a metal moments that are too large, or that the real one lacks, and can choose the wrong order."], "structure": {"cell": {"a": 8.879, "b": 9.951, "c": 8.19, "beta": 109.25}, "sites": [["Ba", "4g", 0.201, 0.1031, 0.4987], ["Ba", "4g", 0.2245, 0.338, 0.9698], ["Pt", "2e", 0, 0.8734, 0.25], ["I", "2e", 0, 0.3886, 0.25], ["I", "2f", 0.5, 0.1231, 0.25], ["I", "2f", 0.5, 0.61, 0.25]], "relaxed_in": "r²SCAN+rVV10", "starting_structure": "a calculated one from the Alexandria database"}, "values": {"mean_charges_e": {"Ba": 1.23, "Pt": -2.29, "I": -0.88}, "charges_of_unlike_sites_e": {"Ba1": 1.2, "Ba2": 1.26}, "mean_basin_volumes_Å3": {"Ba": 31.8, "Pt": 49.5, "I": 54.9}}, "ground_state": {"method": "r²SCAN+rVV10", "program": "our DFT code", "energy_above_hull_meV_per_atom": 3, "magnetic_order": "antiferromagnetic"}, "run_times": {"this_property": ["Our DFT code, r²SCAN+rVV10 single point with Bader charges (16 atoms, 144 k-points, spin-polarised): 10 min on 16 vCPUs (Intel Xeon)."]}}